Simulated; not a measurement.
{"formula": "Li3CaMnN3", "space_group": "R-3", "property": "band gap", "method": {"name": "HSE06, without phonons or spin–orbit coupling", "program": "dft", "known_error": "In our tests on 44 magnetic insulators of 3d metals, HSE06 missed the measured gap, mostly an edge of absorption, by 0.7 eV on average, and was usually too wide."}, "notes": ["Excitations within a partly filled d shell can absorb light far below this gap.", "Coordinates of k are in the reciprocal axes of the conventional cell.", "The remaining notes are on the crystal's structure and ground state.", "r²SCAN can choose the wrong magnetic order, or give one to a crystal that really has none."], "values": {"band_gap_eV": 2.75, "gap_type": "indirect, but nearly direct", "valence_top_at": "zone-boundary point k = (0, 0.5, 1)", "conduction_bottom_at": "zone-boundary point k = (0.5, 0, 0.5)", "least_direct_gap_eV": 2.77, "least_direct_gap_at": "zone-boundary point k = (0.5, 0, 0.5)"}, "measured": ["Measured: band gap 1.19 eV (powder, diffuse reflectance)."], "structure": {"cell": {"a": 5.698, "c": 18.412}, "sites": [["Li", "18f", 0.0237, 0.3927, 0.3708], ["Ca", "6c", 0, 0, 0.1625], ["Mn", "6c", 0, 0, 0.4363], ["N", "18f", 0.0058, 0.3017, 0.5868]], "relaxed_in": "r²SCAN", "starting_structure": "a calculated one from the Materials Project"}, "ground_state": {"method": "r²SCAN", "program": "dft", "energy_above_hull_meV_per_atom": 0, "band_gap_eV": 1.47, "magnetic_order": "antiferromagnetic"}, "run_times": {"this_property": ["HSE06 single point with band energies (16 atoms, 50 k-points, bands at 3 k-points, spin-polarised): 35 s on 16 vCPUs (AMD EPYC)."]}}